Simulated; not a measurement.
{"formula": "RbKMnCl6", "space_group": "P312", "property": "Bader charges", "method": {"name": "r²SCAN+U+rVV10 (U = 1.7 eV on Mn), with Bader's analysis of the density", "program": "our DFT code", "known_error": "In our tests on over 100 crystals, our DFT code's and VASP's mean charges of an element differed by 0.01 e in the median, and by about 0.3 e at most, in perchlorates, where our DFT code's match a calculation with all the electrons."}, "notes": ["A Bader charge is not an oxidation state: in a salt it's usually smaller, and in an alloy it also counts how the atoms share the space.", "Our own script averages the atoms' charges, and gives any maximum of the density on a bond between two like atoms of a non-metal or metalloid to those atoms.", "The remaining notes are on the crystal's structure and ground state.", "In our tests on five chlorides and bromides, the gap in r²SCAN with a U was up to 1.5 eV too narrow.", "r²SCAN+U+rVV10 can choose the wrong magnetic order, or give one to a crystal that really has none."], "caution": "The crystal's structure or ground state is in some doubt; see the notes after the results.", "values": {"mean_charges_e": {"Rb": 0.89, "K": 0.86, "Mn": 1.69, "Cl": -0.57}, "mean_basin_volumes_Å3": {"Rb": 29.2, "K": 21.1, "Mn": 8.4, "Cl": 33.1}}, "structure": {"cell": {"a": 7.269, "c": 6.187}, "sites": [["Rb", "1a", 0, 0, 0], ["K", "1d", "1/3", "2/3", 0.5], ["Mn", "1f", "2/3", "1/3", 0.5], ["Cl", "6l", 0.4107, 0.0766, 0.7161]], "relaxed_in": "r²SCAN+U+rVV10 (U = 1.7 eV on Mn)", "starting_structure": "a calculated one from the Alexandria database"}, "ground_state": {"method": "r²SCAN+U+rVV10", "program": "our DFT code", "energy_above_hull_meV_per_atom": 128, "magnetic_order": "ferromagnetic", "kind_of_order_is_decided_in_this_method": false}, "notes_on_the_results": {"notes": ["The basins leave out 9% of the cell, where the density is under 0.001 electrons per bohr³.", "The remaining notes are on the crystal's structure and ground state.", "The magnetic order is undecided, since the lowest states are too close to rank with confidence.", "The gap depends on the order: in r²SCAN+U+rVV10 and on the same k-points, another state, with opposed spins and no net moment, has a gap that is 0.06 eV wider."]}, "run_times": {"this_property": ["Our DFT code, r²SCAN+U+rVV10 single point with Bader charges (9 atoms, 150 k-points, spin-polarised): 1.8 min on 4 vCPUs (Intel Xeon)."]}}